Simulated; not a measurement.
{"formula": "Mn2VO4", "space_group": "Cm", "property": "a calculation that gave no result", "of": {"calculation": "magnetocrystalline anisotropy", "settings": {"functional": "r2SCAN", "self-consistent": false}}, "method": {"name": "magnetocrystalline anisotropy, for the crystal as relaxed in r²SCAN+U (U = 1.7 eV on Mn and 1 eV on V)", "program": "dft"}, "notes": ["The remaining notes are on the crystal's structure and ground state.", "In our tests on oxides, the gap in r²SCAN with a U missed measured ones by 0.5 eV on average, and was about as often too wide as too narrow.", "r²SCAN+U can choose the wrong magnetic order, or give one to a crystal that really has none.", "With a U, an order of the d orbitals can distort a crystal far more than it really does."], "caution": "The crystal's structure or ground state is in some doubt; see the notes after the results.", "structure": {"cell": {"a": 10.444, "b": 6.059, "c": 6.101, "beta": 125.53}, "sites": [["Mn", "2a", 0, 0, 0], ["Mn", "2a", 0.3761, 0, 0.6069], ["Mn", "4b", 0.1284, 0.246, 0.6162], ["V", "2a", 0.3771, 0, 0.1038], ["V", "2a", 0.7552, 0, 0.2241], ["O", "2a", 0.1297, 0, 0.4086], ["O", "2a", 0.1411, 0, 0.8786], ["O", "2a", 0.6267, 0, 0.3413], ["O", "2a", 0.6322, 0, 0.8341], ["O", "4b", 0.3616, 0.2263, 0.8649], ["O", "4b", 0.3897, 0.2383, 0.3535]], "relaxed_in": "r²SCAN+U (U = 1.7 eV on Mn and 1 eV on V)", "starting_structure": "a calculated one from the Materials Project"}, "ground_state": {"method": "r²SCAN+U", "program": "dft", "energy_above_hull_meV_per_atom": 75, "magnetic_order": "ferrimagnetic"}, "notes_on_the_results": {"notes": ["The anisotropy is not settled, since the spins' response to spin–orbit coupling comes out unstable. An unstable response may be the method's fault, or the calculated collinear order may be no minimum.", "The remaining notes are on the crystal's structure and ground state.", "The crystal's relaxation began in space group R3m with 14 atoms in the primitive cell, and didn't keep that symmetry.", "Another structure of this formula, one built by analogy in space group C2/c, lies 66 meV per atom below the crystal.", "Against the structure on which the magnetic orders were first compared, the lowest one's relaxation strains the crystal by up to 1.1% and shifts atoms by up to 0.15 Å."]}, "run_times": {"this_calculation": ["r²SCAN single point with force-theorem magnetic anisotropy, stopped by an error, 3 runs (14 atoms, 105 k-points, spin-polarised): 66 s to 2.1 min each on 16 vCPUs (Intel Xeon), summing to 4.6 min."]}}